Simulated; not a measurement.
{"formula": "Lu(SH)S", "space_group": "Cmc2_1", "property": "spin–orbit splittings at the band edges", "method": {"name": "r²SCAN with spin–orbit coupling", "program": "dft", "known_error": "In our tests on 11 semiconductors with no atom heavier than tellurium, r²SCAN's split-off energies were typically 5% under the measured ones (in Carrier and Wei, arXiv:cond-mat/0403409), while its gaps are usually too narrow, and its spin splittings have had only one test against measurement (Sakano et al., arXiv:1205.3005)."}, "notes": ["The bands, and so the gap, were made self-consistent with spin–orbit coupling, with no atom moved.", "Coordinates of k are in the reciprocal axes of the conventional cell.", "The remaining notes are on the crystal's structure and ground state.", "The gap in r²SCAN+rVV10 is typically 20 to 30% too narrow, by our tests."], "values": {"r²SCAN_gap_without_the_coupling_eV": 2.41, "r²SCAN_gap_with_the_coupling_eV": 2.39, "valence_top_at": "zone-boundary point k = (0, 1, 0)", "conduction_bottom_at": "near k = (0.37, 0.99, 0)", "valence_spin_splitting_meV": 0, "valence_spin_splitting_coefficient_α_eV_Å": "under 0.05", "conduction_spin_splitting_meV": 6}, "structure": {"cell": {"a": 3.911, "b": 16.796, "c": 5.265}, "sites": [["Lu", "4a", 0, 0.1867, 0], ["H", "4a", 0, 0.4504, 0.2899], ["S", "4a", 0, 0.2013, 0.5013], ["S", "4a", 0, 0.4218, 0.5301]], "relaxed_in": "r²SCAN+rVV10", "starting_structure": "a calculated one, made by putting other elements into a structure from the Materials Project or the Crystallography Open Database and relaxing it with the learned potential PET-OMat"}, "ground_state": {"method": "r²SCAN+rVV10", "program": "dft", "energy_above_hull_meV_per_atom": 27, "magnetic_order": "none"}, "notes_on_the_results": {"notes": ["Without the coupling, neither edge is a threefold level that lies clear of the other bands, so no split-off energy is given.", "Spins at the valence edge: the band's two branches lie within 1 meV of each other. Near the zone-boundary point k = (0, 1, 0) they have no splitting that is linear in k, or one with a coefficient under 0.05 eV Å. The fit gives about 0.026, which is too small to be resolved here.", "Spins at the conduction edge: the band's two branches lie 6.3 meV apart. The edge is a valley away from the k-points at which time reversal makes them meet, so it has no linear coefficient. Of such points the band comes nearest to the edge at the zone-boundary point k = (0.5, 0.5, 0), 199 meV higher, near which its branches part by 2αk, with α of 0.08 eV Å roughly along [3 −1 0] and next to nothing across it."]}, "run_times": {"this_property": ["r²SCAN single point, 2 runs (8 atoms): 9 s (60 k-points) and 17 s (240 k-points) on 4 vCPUs (Intel Xeon).", "r²SCAN single point with band energies, 2 runs (8 atoms, 60 k-points): 10 s (bands at 10 k-points) and 20 s (bands at 83 k-points) on 4 vCPUs (Intel Xeon).", "r²SCAN+SOC single point with band energies (8 atoms, 60 k-points, with a search for the band edges over many further k-points): 22 s on 16 vCPUs (Intel Xeon).", "Together these used 9.6 vCPU-minutes."]}}